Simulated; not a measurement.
{"material": "amorphous Al₀.₅Zr₀.₅O₁.₂₇N₀.₃₂ on monolayer MoTe₂", "family": "amorphous insulators on monolayer channels", "design": {"channel": "MoTe2", "host": "Al", "guest": "Zr", "share": 0.5, "nitrogen": 0.2}, "what": "one periodic stack of amorphous Al₀.₅Zr₀.₅O₁.₂₇N₀.₃₂ and monolayer MoTe₂, with two interfaces", "formula": "Al30Mo12Zr30H8N20O79Te24", "method": "A stack is periodic, with one perfect trigonal prismatic sheet of 12 formula units between the two faces of a film of the insulator. The film was melted and quenched alone by the learned potential PET-MAD, with every mass set to 25 u, and four hydrogens on each face, which extra anions balance (two H₂O in an oxide). Restraints kept it within 21 Å, the anions apart, and each hydrogen on an anion near its face. That potential, with D3's dispersion, laid the sheet on the film and set the stack's height. Then r²SCAN+rVV10 relaxed its atoms for up to about eight steps at Γ, and r²SCAN at one other k-point lined up the sheet and the film's middle by the potentials at their atoms. The insulator's edges are medians over 6 cells of the glass alone, which PET-MAD quenched and r²SCAN relaxed. They are from PBE0 with 1/ε∞ of exact exchange, in one snapshot of PET-MAD's zero-point and 300 K vibrations. The sheet is cut from the 2H crystal, as r²SCAN+rVV10 relaxes that. Its edges are the free sheet's in HSE06, each moved as spin–orbit coupling moves r²SCAN's. The code is our DFT code, but for the crystal, the spin–orbit shifts and the glass's ε∞, which are VASP's.", "check_against_measurements": {"summary": "This method failed its check, against 20 barriers for holes by photoemission on MoS₂ and WS₂ of one or more layers. A change of insulator was 1.31 eV off (root mean square), where 0.5 was allowed and predicting no change gives 1.28. The values were 1.0 eV off, and the worst, one each of TiO₂ and ZnO, 2.5 eV. Three changes of channel on silica were 0.95 eV off, against 0.57. Six conduction edges by internal photoemission were from 0.4 eV too low to 1.4 eV too high. These figures are from before hydrogen was tethered to the anions in the melt. The channel's gap, which the barrier for electrons subtracts, is unchecked, as are the density, the permittivity and the bonds.", "properties": {}}, "caveats": ["The barriers rest on the dipoles of the film's faces, which the potential and the assumed amount of hydrogen set, and the standard errors leave that out. The potential feels no long-range field, and nothing keeps a film unpolarised. So a stack's barriers are for the film's middle, between faces whose own can differ by 2 eV. An insulator that is grown on a sheet may meet it quite differently, and its screening of the sheet's gap isn't included.", "A stack has a gap if r²SCAN gives it over 0.3 eV at its one k-point. The others are averaged in, and the mean is unsound if they are the majority.", "By our own rule, a cell is partly crystallised if its cations' strongest Bragg peak is over half a perfect crystal's. Glassy ones have 0.15 to 0.4 of it, and some lie between.", "The hybrid's gaps of these glasses can miss those of real films by about 2 eV either way. Silica's is 9.9 eV against a measured 8.9 (Afanas'ev and Stesmans, 2000).", "The quick quench leaves defects in some films, such as molecules of water, or silicon with under four anions."], "this_stack": {"electron_barrier_ev": 1.078, "hole_barrier_ev": 2.472, "r2scan_gap_at_one_k_point_ev": 1.52}, "mean_of_all_stacks": {"electron_barrier_ev": 1.248, "hole_barrier_ev": 2.3, "percent_with_a_gap": 93.75}, "partly_crystallised": false, "strongest_bragg_peak_of_the_cations": 0.197, "closest_pair_across_without_hydrogen": {"atoms": "Te–N", "angstrom": 3.24}, "hydrogens_on_no_anion": 0, "oxygens_with_two_or_more_hydrogens": 1, "quench_ps": 14.7, "structure_from_learned_potential": {"lattice_angstrom": [[12.271, 0.0, 0.0], [-6.135, 10.627, 0.0], [0.0, 0.0, 27.015]], "sites_fractional": [["Mo", 0.1771, 0.6678, 0.0687], ["Te", 0.8431, 0.3347, 0.0025], ["Te", 0.8438, 0.335, 0.1351], ["Mo", 0.3429, 0.0008, 0.0682], ["Te", 0.0104, 0.6673, 0.0022], ["Te", 0.0099, 0.6683, 0.135], ["Mo", 0.1759, 0.1677, 0.0682], ["Te", 0.8436, 0.8326, 0.002], ["Te", 0.8443, 0.8358, 0.1345], ["Mo", 0.3438, 0.5017, 0.0685], ["Te", 0.0108, 0.1691, 0.0014], ["Te", 0.0093, 0.1669, 0.1347], ["Mo", 0.5088, 0.8328, 0.0684], ["Te", 0.177, 0.5014, 0.002], ["Te", 0.1768, 0.5007, 0.135], ["Mo", 0.5098, 0.3354, 0.0681], ["Te", 0.1769, 0.0011, 0.0017], ["Te", 0.1764, 0.0017, 0.1348], ["Mo", 0.6766, 0.6681, 0.0687], ["Te", 0.3429, 0.3347, 0.0018], ["Te", 0.3428, 0.3342, 0.1347], ["Mo", 0.8446, 0.0014, 0.0675], ["Te", 0.5105, 0.6677, 0.0019], ["Te", 0.5105, 0.6677, 0.1353], ["Mo", 0.6762, 0.1679, 0.069], ["Te", 0.3427, 0.8332, 0.0018], ["Te", 0.3436, 0.835, 0.135], ["Mo", 0.843, 0.5016, 0.0688], ["Te", 0.51, 0.1676, 0.0022], ["Te", 0.5087, 0.1688, 0.1345], ["Mo", 0.0108, 0.835, 0.0683], ["Te", 0.6771, 0.5017, 0.002], ["Te", 0.676, 0.5016, 0.1351], ["Mo", 0.0102, 0.3343, 0.0685], ["Te", 0.6744, 0.0007, 0.0024], ["Te", 0.6783, 0.999, 0.1336], ["N", 0.0371, 0.3797, 0.6034], ["Al", 0.684, 0.6863, 0.2998], ["N", 0.0356, 0.4173, 0.704], ["Zr", 0.1225, 0.3359, 0.6636], ["O", 0.2634, 0.8098, 0.721], ["O", 0.7693, 0.1977, 0.5611], ["O", 0.1398, 0.8071, 0.2928], ["O", 0.3122, 0.1529, 0.5646], ["O", 0.0697, 0.9275, 0.5686], ["Al", 0.8233, 0.1378, 0.5037], ["O", 0.8764, 0.2739, 0.7767], ["O", 0.2626, 0.9976, 0.6492], ["O", 0.9738, 0.2936, 0.4978], ["O", 0.0513, 0.6717, 0.6441], ["Zr", 0.1474, 0.616, 0.5931], ["O", 0.6521, 0.8272, 0.411], ["Zr", 0.988, 0.0333, 0.4197], ["Zr", 0.6382, 0.1571, 0.3059], ["N", 0.7291, 0.7989, 0.7285], ["Al", 0.0879, 0.0655, 0.3122], ["Zr", 0.5757, 0.3912, 0.6972], ["Al", 0.3958, 0.5287, 0.6716], ["Zr", 0.0411, 0.4661, 0.7746], ["N", 0.4505, 0.0029, 0.509], ["Al", 0.0027, 0.3722, 0.4403], ["O", 0.1772, 0.2751, 0.5438], ["N", 0.1227, 0.8382, 0.4874], ["Al", 0.1671, 0.2989, 0.3802], ["Al", 0.3239, 0.706, 0.7223], ["Al", 0.0923, 0.3588, 0.5441], ["N", 0.6625, 0.357, 0.5151], ["O", 0.1998, 0.1834, 0.4067], ["O", 0.7639, 0.7595, 0.2471], ["N", 0.997, 0.9145, 0.6937], ["Zr", 0.603, 0.1737, 0.5392], ["Zr", 0.5414, 0.4065, 0.4645], ["Al", 0.7202, 0.7297, 0.4114], ["O", 0.5169, 0.132, 0.6103], ["O", 0.447, 0.3085, 0.6351], ["O", 0.7583, 0.4532, 0.6951], ["Zr", 0.6158, 0.6339, 0.773], ["N", 0.626, 0.1241, 0.2309], ["Al", 0.4274, 0.8493, 0.5394], ["O", 0.4778, 0.9508, 0.3018], ["O", 0.1232, 0.3326, 0.7992], ["Zr", 0.3809, 0.701, 0.8265], ["O", 0.4671, 0.7897, 0.759], ["O", 0.3542, 0.6233, 0.8934], ["Al", 0.878, 0.5709, 0.6547], ["O", 0.2084, 0.6461, 0.4479], ["O", 0.8689, 0.0972, 0.4384], ["N", 0.7116, 0.1917, 0.4649], ["N", 0.7554, 0.9903, 0.3134], ["Al", 0.779, 0.1554, 0.4083], ["Al", 0.7302, 0.1689, 0.8084], ["O", 0.11, 0.1658, 0.6341], ["O", 0.5235, 0.2096, 0.7129], ["Zr", 0.6018, 0.1045, 0.6742], ["O", 0.5432, 0.8775, 0.5837], ["O", 0.4631, 0.8716, 0.4214], ["Zr", 0.0643, 0.0908, 0.5629], ["Zr", 0.4551, 0.5313, 0.3581], ["O", 0.2418, 0.0848, 0.3143], ["O", 0.8652, 0.6331, 0.5025], ["O", 0.3176, 0.434, 0.6185], ["O", 0.6367, 0.7862, 0.8204], ["Zr", 0.1277, 0.8472, 0.6857], ["O", 0.4798, 0.1651, 0.3248], ["Al", 0.1012, 0.6809, 0.3386], ["O", 0.3609, 0.0367, 0.7834], ["O", 0.5805, 0.5167, 0.3037], ["O", 0.8895, 0.678, 0.708], ["O", 0.5558, 0.7054, 0.3219], ["O", 0.1093, 0.8494, 0.7655], ["Zr", 0.2413, 0.9331, 0.5416], ["Zr", 0.6485, 0.9117, 0.75], ["O", 0.0149, 0.9408, 0.3552], ["O", 0.6254, 0.221, 0.8189], ["O", 0.7838, 0.797, 0.5385], ["O", 0.9075, 0.3013, 0.3867], ["O", 0.5546, 0.4731, 0.5447], ["Al", 0.2639, 0.8788, 0.7826], ["Al", 0.8084, 0.5532, 0.7573], ["Al", 0.2725, 0.4527, 0.7747], ["O", 0.2654, 0.7664, 0.3519], ["N", 0.9461, 0.9774, 0.8131], ["O", 0.0265, 0.5261, 0.3234], ["O", 0.8693, 0.2449, 0.2905], ["O", 0.7514, 0.364, 0.3237], ["N", 0.8826, 0.8351, 0.4338], ["O", 0.8702, 0.9574, 0.6266], ["O", 0.0332, 0.1686, 0.3504], ["Al", 0.5204, 0.7947, 0.6401], ["O", 0.381, 0.6221, 0.4007], ["Zr", 0.9489, 0.8316, 0.505], ["O", 0.7898, 0.6299, 0.6204], ["O", 0.0235, 0.7063, 0.3889], ["O", 0.4876, 0.3789, 0.3803], ["Al", 0.9392, 0.7852, 0.3782], ["O", 0.0396, 0.5867, 0.5391], ["Zr", 0.5032, 0.0628, 0.4331], ["Zr", 0.8021, 0.7804, 0.6629], ["N", 0.7693, 0.0413, 0.8025], ["O", 0.6128, 0.0756, 0.7495], ["Zr", 0.747, 0.5266, 0.5558], ["N", 0.777, 0.2258, 0.6619], ["O", 0.0043, 0.0785, 0.2639], ["Al", 0.8633, 0.3197, 0.6067], ["O", 0.7928, 0.1933, 0.877], ["O", 0.2888, 0.3944, 0.3408], ["O", 0.702, 0.4321, 0.4222], ["Al", 0.9078, 0.1226, 0.2971], ["Zr", 0.0538, 0.6545, 0.4706], ["N", 0.7788, 0.6769, 0.3536], ["Al", 0.3248, 0.7313, 0.4038], ["O", 0.9295, 0.4626, 0.4523], ["Al", 0.5741, 0.8497, 0.4603], ["N", 0.6329, 0.0787, 0.3762], ["O", 0.1537, 0.3958, 0.4264], ["O", 0.5355, 0.5409, 0.6965], ["O", 0.2155, 0.5154, 0.5325], ["O", 0.9274, 0.532, 0.7815], ["Al", 0.9884, 0.0502, 0.6719], ["O", 0.6326, 0.4702, 0.7655], ["N", 0.2735, 0.7941, 0.5687], ["Al", 0.7655, 0.364, 0.4627], ["O", 0.6813, 0.9639, 0.5023], ["O", 0.644, 0.7636, 0.6252], ["O", 0.3792, 0.4208, 0.4851], ["N", 0.9699, 0.1627, 0.7107], ["O", 0.4496, 0.7358, 0.4989], ["Zr", 0.3689, 0.3509, 0.5684], ["Zr", 0.682, 0.4716, 0.3518], ["Al", 0.3777, 0.1426, 0.6242], ["O", 0.4618, 0.2141, 0.444], ["Zr", 0.9693, 0.1486, 0.7874], ["O", 0.5983, 0.9335, 0.6772], ["O", 0.7864, 0.9769, 0.9003], ["Al", 0.8896, 0.2622, 0.7102], ["Al", 0.9059, 0.3747, 0.3281], ["Zr", 0.5986, 0.8942, 0.3435], ["Al", 0.514, 0.1402, 0.7743], ["O", 0.8966, 0.0781, 0.5471], ["Zr", 0.7327, 0.9058, 0.5696], ["O", 0.2786, 0.4122, 0.7122], ["Al", 0.7833, 0.9231, 0.8399], ["Zr", 0.9388, 0.8419, 0.7677], ["O", 0.5882, 0.581, 0.4268], ["O", 0.8347, 0.4515, 0.6025], ["Zr", 0.3273, 0.9588, 0.3209], ["O", 0.7987, 0.6746, 0.7964], ["O", 0.429, 0.5423, 0.7982], ["O", 0.3365, 0.0073, 0.3918], ["O", 0.3033, 0.8045, 0.8292], ["N", 0.3732, 0.6656, 0.6642], ["Zr", 0.3179, 0.5449, 0.4729], ["N", 0.2401, 0.5867, 0.7741], ["Zr", 0.3559, 0.1887, 0.3768], ["O", 0.0471, 0.0337, 0.4876], ["H", 0.807, 0.8502, 0.2481], ["H", 0.5773, 0.0333, 0.2198], ["H", 0.7088, 0.1676, 0.2123], ["H", 0.0832, 0.8121, 0.2696], ["H", 0.8397, 0.9706, 0.9248], ["H", 0.7553, 0.2252, 0.9], ["H", 0.7906, 0.1166, 0.8913], ["H", 0.3761, 0.5617, 0.9034]]}, "structure_after_r2scan": {"lattice_angstrom": [[12.271, 0.0, 0.0], [-6.135, 10.627, 0.0], [0.0, 0.0, 27.015]], "sites_fractional": [["Mo", 0.1854, 0.7029, 0.0692], ["Te", 0.8524, 0.3705, 0.0029], ["Te", 0.8527, 0.3696, 0.1356], ["Mo", 0.3545, 0.0377, 0.0683], ["Te", 0.0205, 0.7024, 0.0021], ["Te", 0.0202, 0.7035, 0.1365], ["Mo", 0.1856, 0.2038, 0.0682], ["Te", 0.8553, 0.867, 0.0032], ["Te", 0.8555, 0.872, 0.1346], ["Mo", 0.3546, 0.5381, 0.0685], ["Te", 0.0215, 0.2051, 0.0006], ["Te", 0.0199, 0.2025, 0.1355], ["Mo", 0.5182, 0.8664, 0.0684], ["Te", 0.1854, 0.5364, 0.0026], ["Te", 0.1864, 0.5355, 0.1352], ["Mo", 0.5194, 0.37, 0.0678], ["Te", 0.1871, 0.0366, 0.0021], ["Te", 0.1879, 0.0378, 0.1351], ["Mo", 0.6856, 0.7034, 0.0692], ["Te", 0.3529, 0.3709, 0.0016], ["Te", 0.3531, 0.3703, 0.1348], ["Mo", 0.8578, 0.0383, 0.0672], ["Te", 0.5211, 0.7034, 0.0016], ["Te", 0.5198, 0.7029, 0.1362], ["Mo", 0.6844, 0.2045, 0.069], ["Te", 0.3522, 0.8685, 0.002], ["Te", 0.3538, 0.8706, 0.1352], ["Mo", 0.8541, 0.5382, 0.0693], ["Te", 0.5196, 0.2036, 0.0012], ["Te", 0.5178, 0.2054, 0.135], ["Mo", 0.0222, 0.8689, 0.069], ["Te", 0.6874, 0.5378, 0.0024], ["Te", 0.6852, 0.5363, 0.1355], ["Mo", 0.0191, 0.3679, 0.0688], ["Te", 0.6849, 0.0372, 0.0031], ["Te", 0.6899, 0.0347, 0.1324], ["N", 0.0358, 0.3736, 0.604], ["Al", 0.6813, 0.6762, 0.2993], ["N", 0.0333, 0.4086, 0.7051], ["Zr", 0.1196, 0.3287, 0.6643], ["O", 0.263, 0.8042, 0.7201], ["O", 0.7671, 0.1895, 0.5621], ["O", 0.137, 0.7976, 0.2928], ["O", 0.3098, 0.1447, 0.5641], ["O", 0.0666, 0.9199, 0.5686], ["Al", 0.8221, 0.1309, 0.5046], ["O", 0.8775, 0.2687, 0.7789], ["O", 0.2605, 0.9882, 0.647], ["O", 0.9714, 0.2883, 0.4987], ["O", 0.0485, 0.6644, 0.6438], ["Zr", 0.1439, 0.6081, 0.5918], ["O", 0.6504, 0.8185, 0.4117], ["Zr", 0.9861, 0.0257, 0.4195], ["Zr", 0.6399, 0.1519, 0.3072], ["N", 0.7263, 0.79, 0.7283], ["Al", 0.0884, 0.0581, 0.3119], ["Zr", 0.5753, 0.3841, 0.6966], ["Al", 0.3947, 0.5209, 0.6709], ["Zr", 0.0419, 0.4622, 0.7748], ["N", 0.4479, 0.995, 0.5081], ["Al", 0.0023, 0.3666, 0.441], ["O", 0.1745, 0.2671, 0.5437], ["N", 0.12, 0.8321, 0.4871], ["Al", 0.1645, 0.2899, 0.3812], ["Al", 0.3217, 0.6987, 0.7215], ["Al", 0.0911, 0.3519, 0.5446], ["N", 0.661, 0.3498, 0.5149], ["O", 0.1965, 0.1735, 0.4071], ["O", 0.7612, 0.7432, 0.2459], ["N", 0.9968, 0.9081, 0.6933], ["Zr", 0.6024, 0.1664, 0.538], ["Zr", 0.5381, 0.3976, 0.4645], ["Al", 0.7182, 0.7209, 0.4111], ["O", 0.5148, 0.1243, 0.6091], ["O", 0.443, 0.2997, 0.635], ["O", 0.7583, 0.4459, 0.6947], ["Zr", 0.6136, 0.6266, 0.7729], ["N", 0.6075, 0.116, 0.2336], ["Al", 0.4251, 0.8422, 0.539], ["O", 0.4778, 0.9428, 0.3034], ["O", 0.1235, 0.3264, 0.7994], ["Zr", 0.384, 0.6959, 0.8259], ["O", 0.4661, 0.7791, 0.757], ["O", 0.3435, 0.6054, 0.8895], ["Al", 0.8758, 0.5647, 0.6544], ["O", 0.2059, 0.6383, 0.4476], ["O", 0.8684, 0.0904, 0.4395], ["N", 0.7097, 0.1846, 0.4651], ["N", 0.7565, 0.9769, 0.3139], ["Al", 0.7787, 0.1482, 0.4092], ["Al", 0.7376, 0.1692, 0.8147], ["O", 0.1056, 0.1581, 0.6345], ["O", 0.5238, 0.2029, 0.7118], ["Zr", 0.5999, 0.094, 0.6721], ["O", 0.5397, 0.8701, 0.5835], ["O", 0.4625, 0.8638, 0.4211], ["Zr", 0.0617, 0.0835, 0.5631], ["Zr", 0.4534, 0.5223, 0.3585], ["O", 0.2423, 0.0776, 0.3146], ["O", 0.8631, 0.6273, 0.5024], ["O", 0.3159, 0.4272, 0.6177], ["O", 0.632, 0.78, 0.8201], ["Zr", 0.1263, 0.8402, 0.6848], ["O", 0.4816, 0.1587, 0.3292], ["Al", 0.1001, 0.6726, 0.3384], ["O", 0.357, 0.0321, 0.7824], ["O", 0.577, 0.5069, 0.3044], ["O", 0.8847, 0.6713, 0.7076], ["O", 0.5547, 0.6962, 0.3223], ["O", 0.1075, 0.8423, 0.765], ["Zr", 0.238, 0.9261, 0.5416], ["Zr", 0.6457, 0.9056, 0.7488], ["O", 0.0139, 0.9335, 0.3546], ["O", 0.6233, 0.2087, 0.8174], ["O", 0.7805, 0.7914, 0.5374], ["O", 0.9063, 0.2947, 0.3877], ["O", 0.552, 0.4632, 0.5443], ["Al", 0.2633, 0.8731, 0.7816], ["Al", 0.8057, 0.5463, 0.7567], ["Al", 0.2714, 0.4459, 0.7746], ["O", 0.2636, 0.7596, 0.3523], ["N", 0.9391, 0.9698, 0.8109], ["O", 0.0266, 0.517, 0.3238], ["O", 0.8622, 0.2324, 0.293], ["O", 0.751, 0.3572, 0.3245], ["N", 0.8813, 0.8269, 0.433], ["O", 0.866, 0.9499, 0.6277], ["O", 0.0301, 0.1604, 0.3511], ["Al", 0.5189, 0.7857, 0.6394], ["O", 0.3795, 0.614, 0.4014], ["Zr", 0.9454, 0.8241, 0.5049], ["O", 0.7886, 0.6237, 0.6195], ["O", 0.0221, 0.6987, 0.3887], ["O", 0.4845, 0.3696, 0.381], ["Al", 0.9378, 0.7776, 0.3772], ["O", 0.035, 0.579, 0.5384], ["Zr", 0.5003, 0.0541, 0.4324], ["Zr", 0.7987, 0.772, 0.663], ["N", 0.764, 0.0365, 0.802], ["O", 0.5924, 0.0517, 0.7453], ["Zr", 0.7451, 0.5193, 0.5557], ["N", 0.776, 0.2186, 0.6633], ["O", 0.0049, 0.0739, 0.2643], ["Al", 0.8608, 0.3126, 0.6077], ["O", 0.8022, 0.1909, 0.8802], ["O", 0.2867, 0.3851, 0.3421], ["O", 0.6999, 0.4246, 0.4224], ["Al", 0.906, 0.1134, 0.2977], ["Zr", 0.0526, 0.6484, 0.4698], ["N", 0.7768, 0.6679, 0.3535], ["Al", 0.3238, 0.7236, 0.4038], ["O", 0.9282, 0.4564, 0.4523], ["Al", 0.573, 0.8424, 0.4606], ["N", 0.6339, 0.0692, 0.3764], ["O", 0.1521, 0.388, 0.4271], ["O", 0.535, 0.5337, 0.6956], ["O", 0.2126, 0.5092, 0.5325], ["O", 0.9253, 0.5253, 0.7806], ["Al", 0.9852, 0.0426, 0.6724], ["O", 0.6311, 0.4631, 0.7646], ["N", 0.2704, 0.7869, 0.5678], ["Al", 0.7644, 0.3575, 0.4628], ["O", 0.6786, 0.9581, 0.5026], ["O", 0.6407, 0.7527, 0.6237], ["O", 0.3768, 0.4131, 0.4848], ["N", 0.9675, 0.1557, 0.7115], ["O", 0.4474, 0.7287, 0.4987], ["Zr", 0.3662, 0.3427, 0.5684], ["Zr", 0.6792, 0.463, 0.352], ["Al", 0.3761, 0.135, 0.6234], ["O", 0.459, 0.2052, 0.4445], ["Zr", 0.9687, 0.1436, 0.7878], ["O", 0.606, 0.9265, 0.6747], ["O", 0.7858, 0.9751, 0.8991], ["Al", 0.8868, 0.2551, 0.7122], ["Al", 0.9042, 0.3667, 0.329], ["Zr", 0.5981, 0.8849, 0.3431], ["Al", 0.5121, 0.1287, 0.7723], ["O", 0.8946, 0.0717, 0.5481], ["Zr", 0.7297, 0.8986, 0.5701], ["O", 0.2768, 0.4058, 0.7117], ["Al", 0.7781, 0.9177, 0.8392], ["Zr", 0.9366, 0.8346, 0.7674], ["O", 0.5862, 0.5716, 0.426], ["O", 0.8325, 0.4441, 0.6026], ["Zr", 0.3261, 0.9499, 0.3204], ["O", 0.7968, 0.6676, 0.7962], ["O", 0.4281, 0.5356, 0.7967], ["O", 0.3332, 0.9968, 0.3918], ["O", 0.3069, 0.8006, 0.8274], ["N", 0.3714, 0.6576, 0.6637], ["Zr", 0.3165, 0.5377, 0.4734], ["N", 0.24, 0.5807, 0.7736], ["Zr", 0.3543, 0.1796, 0.3772], ["O", 0.0424, 0.0258, 0.4878], ["H", 0.8066, 0.834, 0.2448], ["H", 0.5599, 0.0286, 0.2189], ["H", 0.6762, 0.1744, 0.2099], ["H", 0.0845, 0.7987, 0.2665], ["H", 0.8237, 0.9555, 0.9263], ["H", 0.7781, 0.2306, 0.9056], ["H", 0.7963, 0.1104, 0.8939], ["H", 0.3608, 0.5477, 0.907]]}, "definitions": "The barrier for holes is the channel's valence edge less the insulator's, and that for electrons is the insulator's conduction edge less the channel's. By our own rule, the glass's valence edge passes over one filled level for every 20 anions, which in oxides usually puts it 0.2 to 0.7 eV under the highest, and with nitrogen can put it further. Its conduction edge passes over up to as many empty levels that are spread over fewer than ten atoms.", "run_times": ["r²SCAN and HSE06 on the channel in our DFT code, 2 runs (3 to 12 atoms): 17 to 235 s each on 16 vCPUs (AMD EPYC, Intel Xeon).", "melt, quench and vibrations of the glass with PET-MAD, 6 runs (114 atoms): 2,313 to 2,635 s each on 4 vCPUs (AMD EPYC).", "r²SCAN relaxation of the glass in our DFT code, 6 runs (114 atoms): 119 to 658 s each on 16 vCPUs (AMD EPYC).", "levels of the glass in our DFT code, once with HSE06 and twice with dielectric-dependent PBE0, 6 runs (114 atoms): 182 to 425 s each on 16 vCPUs (AMD EPYC, Intel Xeon).", "melt and quench of the film with PET-MAD, 16 runs (167 atoms): 1,622 to 3,018 s each on 4 vCPUs (AMD EPYC, Intel Xeon).", "relaxation of the sheet on the film with PET-MAD and D3, 16 runs (203 atoms): 505 to 821 s each on 4 vCPUs (AMD EPYC).", "r²SCAN+rVV10 relaxation of the stack in our DFT code, 16 runs (203 atoms): 122 to 221 s each on 16 vCPUs (AMD EPYC, Intel Xeon)."]}